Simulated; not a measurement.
{"material": "amorphous Hf₅₀Al₂₄La₁₇Sr₉ oxynitride with 20% N", "family": "amorphous high-κ oxides", "design": {"base": "Hf", "second": "Al", "second_percent": 24, "third": "La", "third_percent": 17, "fourth": "Sr", "fourth_percent": 9, "nitrogen": 20}, "nominal_atomic_percent": {"Al": 9.41, "Hf": 19.61, "La": 6.67, "N": 12.16, "O": 48.63, "Sr": 3.53}, "method": "One cell of this glass, which learned potentials quenched from the melt and DFT then relaxed. One cell's values scatter about the glass's. Springs kept the hot anions from pairing. So fast a quench leaves more disorder than a real glass has, and the composition may really crystallise or unmix. VASP then calculated the cells in r²SCAN+rVV10 at one k-point, without spin. A cell counts as relaxed if no force is over 0.15 eV/Å. A learned potential proposes how the ions follow a strain or a field, and directions in which it slides are pinned. That can leave one cell's modulus a fifth too high. The moduli are Voigt's averages, an upper bound. Neighbours are counted within 1.32 times the cation's usual distance to its three nearest anions, and their means are over the cations. The mean bond length averages each kind of bond's median. The formation energy is from the elements' crystals and molecules, whose runs had their own cutoff and k-meshes, with no correction. The electrons' responses are plain r²SCAN's. The spectrum is of independent electrons on a finer mesh, with the empty bands raised by HSE06's shift. Tauc's line is fitted where α is 30,000 to 200,000 per cm, and no gap is given where it ends well below the cells' lowest transitions. The index is at 633 nm, from ε∞ in a finite field, with that spectrum's dispersion.", "check_against_measurements": {"summary": "Against measurements on dense films and bulk glasses of oxides and oxynitrides, this method's mean error, and its root-mean-square error in a change, were: density 1% low and 5% (45 cases); Young's modulus 18% low and 21% (29 cases); index 1% high and 3% (34 cases); dielectric constant κ 3% low and 37% (76 cases); Tauc gap 13% low and 23% (31 cases, and 1 with no value). Over amorphous materials of all sorts, they were 1% high and 2% for 50 bond lengths, and 1% high and 13% for 53 coordination numbers. No formation energy or thermal conductivity was compared.", "properties": {"density": {"bar": "met", "least_change_taken_as_resolved": "12%"}, "Young's modulus": {"bar": "missed, with an error in a change of 21% (23% among films), against a bar of 11% and 64% for predicting no change", "least_change_taken_as_resolved": "26%"}, "refractive index": {"bar": "missed, with an error in a change of 4.1% among films, against a bar of 3.5% and 19% for predicting no change", "least_change_taken_as_resolved": "7%"}, "dielectric constant κ": {"bar": "missed, with an error in a change of 37% (45% among films), against a bar of 15% and 90% for predicting no change", "least_change_taken_as_resolved": "57%"}, "Tauc gap": {"bar": "missed, with an error in a change of 23%, against a bar of 9% and 39% for predicting no change", "least_change_taken_as_resolved": "26%"}, "mean bond length": {"bar": "missed, with an error in a change of 2.7% among films, against a bar of 2% and 22% for predicting no change", "least_change_taken_as_resolved": "4%"}, "mean coordination number": {"bar": "missed, with an error in a change of 13% (15% among films), against a bar of 10% and 69% for predicting no change", "least_change_taken_as_resolved": "17%"}}}, "atoms_in_the_cell": {"Al": 9, "Hf": 19, "La": 7, "N": 12, "O": 47, "Sr": 3}, "density_g_per_cm3": 7.468, "youngs_modulus_gpa": 136.75, "mean_coordination": 5.947, "mean_bond_length_angstrom": 2.227, "formation_energy_ev_per_atom": -3.184, "bulk_modulus_gpa": 112.489, "shear_modulus_gpa": 52.702, "failures": [], "structure_from_the_learned_potential": {"cubic_cell_side_angstrom": 10.909, "positions_angstrom": {"Al": [[1.162, 6.668, 8.68], [5.986, 0.524, 2.932], [10.358, 9.369, 9.065], [3.343, 10.633, 0.727], [1.497, 3.17, 7.323], [3.494, 8.971, 8.891], [1.129, 7.079, 5.3], [10.188, 9.844, 4.267], [9.626, 7.036, 10.813]], "Hf": [[6.524, 8.039, 9.807], [4.151, 9.738, 5.422], [4.001, 6.23, 10.807], [8.282, 2.611, 1.512], [9.536, 2.177, 5.291], [2.296, 4.919, 2.478], [5.935, 0.442, 10.289], [10.888, 4.356, 0.03], [6.784, 6.253, 1.701], [3.559, 2.009, 4.692], [4.351, 1.968, 7.899], [7.159, 8.266, 4.229], [4.818, 8.876, 2.305], [6.536, 6.677, 7.099], [1.827, 1.105, 9.861], [8.628, 10.175, 1.265], [4.284, 6.645, 4.723], [9.361, 8.154, 6.772], [3.541, 5.063, 7.375]], "La": [[1.095, 8.131, 2.137], [4.42, 2.807, 1.341], [0.561, 1.502, 2.487], [6.616, 3.701, 4.859], [9.775, 5.308, 3.477], [6.732, 4.207, 9.599], [9.746, 4.891, 7.349]], "N": [[9.013, 3.727, 10.782], [5.313, 7.628, 0.655], [3.21, 3.292, 6.349], [5.063, 10.87, 1.286], [5.368, 6.553, 8.922], [1.581, 4.934, 8.028], [0.202, 8.076, 7.972], [7.913, 7.828, 8.207], [5.71, 9.96, 3.981], [5.251, 2.103, 3.546], [5.539, 8.084, 5.852], [10.689, 2.694, 6.91]], "O": [[7.57, 10.19, 10.394], [10.515, 6.42, 5.844], [0.513, 8.714, 4.836], [1.211, 6.225, 3.693], [5.223, 9.577, 9.217], [3.998, 5.023, 3.507], [0.663, 2.705, 10.039], [2.901, 9.424, 1.842], [5.202, 5.341, 6.042], [2.716, 10.037, 10.091], [9.527, 2.644, 3.225], [2.319, 1.138, 0.946], [8.698, 9.398, 5.088], [2.705, 0.225, 4.711], [4.029, 1.383, 9.882], [7.297, 8.968, 2.136], [10.243, 9.833, 2.524], [7.718, 1.738, 5.731], [2.459, 2.852, 3.2], [8.229, 6.851, 3.028], [0.317, 10.882, 9.318], [5.51, 4.946, 0.595], [3.191, 9.454, 7.236], [9.388, 10.101, 7.679], [2.885, 4.428, 0.562], [10.513, 6.354, 1.257], [7.881, 6.714, 0.011], [4.568, 3.836, 8.647], [2.683, 6.578, 6.029], [6.326, 1.502, 8.537], [0.475, 3.965, 1.934], [7.413, 4.325, 2.468], [7.419, 4.779, 7.519], [5.677, 7.1, 3.241], [7.642, 0.743, 2.35], [6.591, 2.216, 0.304], [4.748, 0.815, 6.269], [10.66, 0.554, 4.692], [9.904, 8.789, 10.727], [2.738, 7.309, 9.37], [9.61, 1.091, 0.804], [3.43, 8.367, 4.037], [8.895, 4.127, 5.255], [10.629, 6.041, 9.68], [2.259, 1.606, 7.97], [7.985, 6.929, 5.644], [2.763, 6.713, 1.485]], "Sr": [[9.419, 1.557, 9.216], [1.076, 10.625, 6.709], [7.033, 10.662, 6.859]]}}, "structure_relaxed_by_dft": {"cubic_cell_side_angstrom": 10.878, "positions_angstrom": {"Al": [[1.151, 6.66, 8.64], [5.972, 0.503, 2.908], [10.325, 9.341, 9.024], [3.333, 10.621, 0.696], [1.524, 3.17, 7.296], [3.468, 8.948, 8.853], [1.126, 7.06, 5.322], [10.15, 9.805, 4.245], [9.612, 7.017, 10.79]], "Hf": [[6.523, 8.04, 9.782], [4.112, 9.72, 5.39], [3.994, 6.201, 10.779], [8.267, 2.595, 1.515], [9.493, 2.16, 5.265], [2.291, 4.901, 2.495], [5.914, 0.44, 10.239], [0.03, 4.361, 0.024], [6.77, 6.254, 1.694], [3.556, 2.009, 4.695], [4.346, 1.993, 7.883], [7.117, 8.243, 4.209], [4.77, 8.829, 2.283], [6.517, 6.658, 7.08], [1.806, 1.106, 9.812], [8.609, 10.131, 1.252], [4.25, 6.62, 4.711], [9.326, 8.122, 6.736], [3.563, 5.101, 7.426]], "La": [[1.118, 8.105, 2.192], [4.4, 2.791, 1.335], [0.578, 1.472, 2.495], [6.575, 3.708, 4.849], [9.742, 5.278, 3.462], [6.748, 4.207, 9.606], [9.724, 4.849, 7.331]], "N": [[9.011, 3.738, 10.782], [5.319, 7.605, 0.644], [3.267, 3.304, 6.365], [5.052, 10.852, 1.264], [5.335, 6.536, 8.892], [1.578, 4.918, 8.016], [0.22, 8.076, 7.921], [7.897, 7.8, 8.189], [5.68, 9.917, 3.952], [5.24, 2.094, 3.525], [5.506, 8.058, 5.818], [10.685, 2.659, 6.869]], "O": [[7.533, 10.123, 10.349], [10.475, 6.397, 5.838], [0.509, 8.678, 4.813], [1.231, 6.184, 3.729], [5.194, 9.55, 9.178], [4.013, 4.961, 3.519], [0.648, 2.705, 9.971], [2.868, 9.437, 1.824], [5.179, 5.34, 6.04], [2.686, 10.001, 10.051], [9.516, 2.635, 3.218], [2.307, 1.157, 0.929], [8.663, 9.365, 5.06], [2.667, 0.242, 4.663], [4.021, 1.346, 9.848], [7.263, 8.923, 2.113], [10.222, 9.794, 2.505], [7.676, 1.725, 5.722], [2.441, 2.85, 3.212], [8.218, 6.84, 3.013], [0.298, 10.857, 9.271], [5.484, 4.932, 0.619], [3.162, 9.425, 7.198], [9.352, 10.073, 7.637], [2.831, 4.437, 0.547], [10.536, 6.353, 1.252], [7.872, 6.677, 10.875], [4.539, 3.836, 8.709], [2.677, 6.577, 6.051], [6.325, 1.526, 8.511], [0.477, 3.958, 1.937], [7.404, 4.316, 2.48], [7.395, 4.756, 7.507], [5.648, 7.063, 3.232], [7.632, 0.724, 2.348], [6.594, 2.206, 0.299], [4.715, 0.81, 6.245], [10.619, 0.54, 4.672], [9.869, 8.769, 10.686], [2.729, 7.278, 9.332], [9.586, 1.071, 0.793], [3.39, 8.339, 4.013], [8.858, 4.102, 5.245], [10.592, 6.033, 9.636], [2.265, 1.601, 7.931], [7.958, 6.902, 5.624], [2.836, 6.71, 1.552]], "Sr": [[9.373, 1.545, 9.186], [1.052, 10.614, 6.686], [6.994, 10.627, 6.835]]}}, "run_times": ["melt and quench on the learned potential PET-MAD-S 1.6 (with VASP's single points, to correct its pressure), 6 runs (97 to 100 atoms): 7,253 to 10,261 s each on 4 vCPUs (AMD EPYC).", "r²SCAN+rVV10 relaxation in VASP, 6 runs (97 to 100 atoms): 566 to 2,957 s each on 16 vCPUs (AMD EPYC, Intel Xeon).", "r²SCAN response to a field in VASP, 4 runs (99 to 100 atoms): 1,991 to 3,968 s each on 16 vCPUs (AMD EPYC, Intel Xeon).", "r²SCAN+rVV10 force constants in VASP, 4 runs (99 to 100 atoms): 1,004 to 2,205 s each on 16 vCPUs (AMD EPYC).", "r²SCAN+rVV10 elastic constants in VASP, 6 runs (97 to 100 atoms): 1,535 to 2,533 s each on 16 vCPUs (AMD EPYC, Intel Xeon).", "HSE06 levels in VASP, 4 runs (99 to 100 atoms): 190 to 528 s each on 16 vCPUs (AMD EPYC, Intel Xeon).", "r²SCAN optical spectrum in VASP, 4 runs (99 to 100 atoms): 684 to 1,411 s each on 16 vCPUs (AMD EPYC, Intel Xeon)."]}